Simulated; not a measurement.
{"formula": "Ag2MgSnS4", "space_group": "P-42m", "property": "refractive index and optical absorption", "method": {"name": "r²SCAN by independent particles, moved to HSE06's gap, without excitons, local fields, phonons or spin–orbit coupling", "program": "dft", "known_error": "In our tests on 54 crystals with direct gaps over 1.2 eV, it missed the refractive index measured below the gap by 3% on average, while Abbe numbers were about a quarter too high, and absorption near the edge was often only half the measured."}, "notes": ["The onsets share the error of HSE06's gap. In our tests on 80 compounds of Cu or Ag, HSE06 missed the measured gap by 0.35 eV on average, and was usually too narrow.", "The remaining notes are on the crystal's structure and ground state.", "r²SCAN puts Cu's and Ag's filled d levels too high, so such a compound's gap is typically 0.6 to 1.1 eV too narrow, and can close."], "caution": "Some of these results are doubtful; see the notes after them.", "structure": {"cell": {"a": 5.65, "c": 5.98}, "sites": [["Ag", "2e", 0.5, 0, 0], ["Mg", "1b", 0.5, 0.5, 0.5], ["Sn", "1c", 0, 0, 0.5], ["S", "4n", 0.2471, 0.2471, 0.2653]], "relaxed_in": "r²SCAN", "starting_structure": "a calculated one, made by putting other elements into a structure from the Materials Project or the Crystallography Open Database and relaxing it with the learned potential PET-OMat"}, "values": {"refractive_index_at_long_wavelengths": 2.38, "electronic_permittivity": 5.69, "refractive_index_at_589_nm": 2.59, "refractive_index_at_589_nm_by_polarisation": {"across c": 2.49, "along c": 2.78}, "birefringence_at_long_wavelengths": 0.099, "birefringence_at_589_nm": 0.299, "abbe_number": null, "onset_of_direct_absorption_at_1_per_μm_eV": 1.62, "onset_above_band_gap_eV": 0.03, "onset_of_direct_absorption_at_10_per_μm_eV": 2.71, "direct_absorption_at_589_nm_per_μm": 3.7, "efficiency_of_an_ideal_solar_cell_0.5_μm_thick_by_direct_absorption_percent": 28.6}, "ground_state": {"method": "r²SCAN", "program": "dft", "energy_above_hull_meV_per_atom": 22, "magnetic_order": "none"}, "notes_on_the_results": {"notes": ["Every transition is moved up by 0.65 eV, which makes the least direct gap 1.59 eV, as in HSE06. That is also its band gap.", "The transition across r²SCAN's least direct gap, at Γ, is allowed: its Kane energy 2|p|²/m is 2.18 eV, as a mean over polarisations (3.3 across c and 0.00 along c). That is summed over the 2 transitions within about 0.03 eV of the lowest.", "Some polarisation reaches 1 per μm at 1.61 eV, and at 2.00 eV all of them do, a spread of 0.40 eV. By axis, it is first reached at 1.61 eV across c and 2.00 eV along c.", "Up to 9 eV, the mean ε₂, smoothed, has peaks of 2.4 at 3.2 eV, 6.5 at 5.7 eV and 8.4 at 7.3 eV.", "Light of 589 nm lies above the direct gap, so the index there is the real part of a complex one, which we haven't tested and which can change fast with the wavelength. The mean index rises by 0.0559 from 656 to 486 nm, for an Abbe number of 28.4, which doesn't count, since the crystal absorbs at or near those wavelengths.", "Sunlight (AM1.5G) offers 25.7 mA/cm² above the band gap of 1.59 eV, of which a film 500 nm thick on a mirror, with no reflection at its front, absorbs 24.0. With only the radiative loss of a perfect absorber with that gap, a film's efficiency would be 28.6%.", "The remaining notes are on the crystal's structure and ground state.", "Another structure of this formula, one from Alexandria in space group I-4, lies 17 meV per atom below the crystal."]}, "run_times": {"this_property": ["HSE06 single point with band energies (8 atoms, 5×5×5 k-mesh, bands at 6 k-points): 19 s on 16 vCPUs (AMD EPYC).", "r²SCAN single point with independent-particle optics, 2 runs (8 atoms, 192 k-points): 17 s (1 k-point for the optics, 13 empty bands) and 3.3 min (36 empty bands) on 4 vCPUs (AMD EPYC).", "Together these used 19 vCPU-minutes."]}}